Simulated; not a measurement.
{"formula": "Sc2O3", "space_group": "Ia-3", "property": "the electronic and static permittivities, Born charges and optical vibrations at Γ", "method": {"name": "the dielectric response, starting from the crystal as relaxed in HSEsol", "program": "our DFT code", "run_in": "HSEsol", "as_run": ["Our DFT code calculated the response to a field and the vibrations at Γ by perturbation theory in HSEsol, for the relaxed crystal. The force constants come from a coarser k-mesh than usual, and are corrected by the change that r²SCAN shows between the two."], "by_quantity": ["birefringence: HSEsol, of the electrons alone, at long wavelengths; in size", "refractive index: HSEsol, of the electrons alone, at long wavelengths"], "in_general": "Perturbation theory gives the electronic permittivity and, except in most magnets, the Born charges. Where it can't take the ground state's functional, another stands in. Harmonic vibrations give the ions' part. Against measurements, r²SCAN's electronic permittivity was typically 5% off (HSE06's 2%), at worst 31% high or 66% low, and the top frequency 3%. Across 120 crystals, r²SCAN's static permittivity was typically 4% off below 20, and 21% above. Our DFT code gives the electrons' response and force constants. A repeat uses VASP. Our own scripts take slopes where runs give only forces or Berry phases, impose symmetry and sum rules, find the modes, and apply Gonze and Lee's formulas."}, "notes": ["Our DFT code calculated the response to a field and the vibrations at Γ by perturbation theory in HSEsol, for the relaxed crystal. The force constants come from a coarser k-mesh than usual, and are corrected by the change that r²SCAN shows between the two."], "values": {"electronic_permittivity": 3.95, "static_permittivity": 14.0, "refractive_index": 1.987, "birefringence": 0, "lowest_optical_vibration_at_Γ_in_cm⁻¹": 169, "highest_vibration_at_Γ_without_the_longitudinal_shift_in_cm⁻¹": 686, "highest_vibration_at_Γ_with_the_longitudinal_shift_in_cm⁻¹": 743}, "structure": {"cell": {"a": 9.752}, "sites": [["Sc", "8a", 0, 0, 0], ["Sc", "24d", 0.2859, 0, 0.25], ["O", "48e", 0.0957, 0.1413, 0.6312]], "relaxed_in": "HSEsol", "starting_structure": "a measured one from the Crystallography Open Database"}, "notes_on_the_results": {"notes": ["Electronic permittivity ε∞, with the ions held: 3.95. Well below the gap and above the vibrations, the mean gives a refractive index of 1.987.", "Born charges in e, as means over directions: Sc1 +3.77 (principal values +2.88, +4.21 and +4.21), Sc2 +3.64 (principal values +3.29, +3.50 and +4.15), O −2.45 (principal values −2.92, −2.27 and −2.16).", "Static permittivity, with the ions free and the cell held: 14.0. Of the 10.1 that the ions add to the mean, 3.23 comes from the vibration at 421 cm⁻¹ (kinetic energy 72% O and 28% Sc), 2.80 from that at 370 cm⁻¹ (79% O and 21% Sc) and 1.40 from that at 385 cm⁻¹ (50% O and 50% Sc). The lowest vibration that adds 0.1 or more is at 261 cm⁻¹ (93% Sc), and adds 0.22. The polar vibrations' mean frequency, weighted by what each adds and taken over inverse squares, is 375 cm⁻¹.", "Optical vibrations at Γ, without the longitudinal shift, run from 169 to 686 cm⁻¹, and number 117. The lowest one's kinetic energy is 86% Sc and 14% O, and the highest one's 89% O and 11% Sc. With the field that a long polar wave brings, the highest frequency in any direction is 743 cm⁻¹, and that vibration's kinetic energy is 70% O and 30% Sc."]}, "run_times": {"this_calculation": ["Our DFT code, HSEsol DFPT Γ-point phonons with their ground state (40 atoms, 2×2×2 k-mesh): 16 min on 16 vCPUs (AMD EPYC).", "Our DFT code, r²SCAN DFPT Γ-point phonons with their ground state, 2 runs (40 atoms): 6.7 min (3×3×3 k-mesh) and 7.1 min (2×2×2 k-mesh) on 16 vCPUs.", "Our DFT code, HSEsol single point (40 atoms, 2×2×2 k-mesh): 40 s on 16 vCPUs (AMD EPYC).", "Our DFT code, HSEsol DFPT permittivity and Born charges with their ground state (40 atoms, 2×2×2 k-mesh): 3.1 min on 16 vCPUs (AMD EPYC).", "Together these used 8.9 vCPU-hours."]}}